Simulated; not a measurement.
{"step": "MoOI* → MoI* + O*", "face": "Mo₅Si₃(110)", "about": "Part of a network of reactions for the thermal atomic layer deposition of Mo5Si3 on itself. The slab was cut from the crystal at rev-vdW-DF2's lattice (a = 9.661, c = 4.905 Å), and is 6.8 Å thick, with its lowest 39% of atoms held and Si outermost. In rev-vdW-DF2 it had the lowest surface energy of 18 endings of 3 low-index faces that aren't polar, each in its smallest cell, at chemical potentials midway between those of the film's equilibria with its two neighbouring solids. In rev-vdW-DF2's tests of this slab with Cl, CO and an adatom, a finer k-mesh than the energies' moved an energy of adsorption by up to 0.01 eV (0.7%), a wider cell (where the site was the same) by 0.010 eV (0.5%), and more held layers by 0.11 eV (5.8%), where the percentages are of those energies' mean size.", "method": "Plane-wave PAW DFT in our DFT code. rev-vdW-DF2 made the structures and vibrations, from starts that learned potentials proposed, and r²SCAN+rVV10, optB88-vdW and RPBE are single points on those structures. optB88-vdW is close kin to rev-vdW-DF2, so their agreement shows little, and RPBE has no dispersion, so it binds large fragments too weakly. A star marks what is adsorbed. Each fragment is alone in its cell on a clean face, where a film that grows is crowded and rough. Energies are electronic, with no zero-point energy unless they say so. The slab is Mo30Si24, with its lowest 21 atoms held, in a cell of 1.01 nm² by 22.5 Å, with a dipole correction. Its k-mesh is 2×2 shifted for structures and 3×3 for energies, which are extrapolated from a Gaussian smearing of 0.2 eV. Each energy had a search for lower electronic states. rev-vdW-DF2's also tested for a magnet, and the other methods have spin only where it found one. Wavenumbers are with the slab held still, so by the reduced mass the stretch of a bond to one of its atoms is too low, by up to about half where that atom is much the lighter. Reactants and products are each at their lowest found, and apart, from runs that aren't among those timed here. Atoms count as bonded within 1.22 times the sum of their covalent radii plus 0.1 Å, and hollows of different stacking aren't told apart.", "search": "The learned potential PET-MAD began 18 scans and 40 guesses with the bonds half made, and refined the lowest, which it also tried at 24 other places. Another learned potential climbed from 32 copies of the lowest tops. DFT tried 2 of the lowest paths, and a lower one may exist. Moves between sites and conformers are taken to be faster than the step. One calculator jumped between all these structures, which is the likely cause of any warning on its trajectory's energy.", "known_errors": ["Against 15 barriers of small molecules on Ru, Rh, Ir and NiAl, derived from measurements (three are those of functionals that match molecular beams, one of them RPBE), the mean absolute error was 0.41 eV (46% of the mean size) in rev-vdW-DF2, 0.50 (55%) in r²SCAN+rVV10, 0.35 (39%) in optB88-vdW and 0.16 (18%) in RPBE. On average rev-vdW-DF2 put the 7 from the gas 0.56 eV (77%) too low, the 5 splittings on the surface 0.29 eV (31%) too low and the 3 recombinations 0.28 eV (22%) too high. In rev-vdW-DF2, 29 differences between them of over 0.2 eV (0.87 on average) were 58% off, and 86% had the right sign. So rev-vdW-DF2 missed our pass mark (0.2 eV and 25%, with differences under 50% off and 85% right in sign). RPBE met it. Trends between faces are barely tested. No measured case had a halogen, a precursor or a large ligand, or was on Mo or a silicide.", "In all 26 whole reactions that were checked against tabulated enthalpies (of metal halides, carbonyls and RuO₄), all four methods put the way from the gaseous precursor to the film too far uphill, by a mean 1.6 to 1.9 eV a molecule (47% to 57% of the mean size). Their spread doesn't show this error, and how it's shared among the steps is unknown.", "A random 162 steps were searched again on PET-MAD alone, about three times as hard and from another seed. In rev-vdW-DF2 its top was over 0.1 eV lower (about 14% of a typical barrier) in 24, and that much higher in 11. Only 10 of the lower ones were converged saddles that lead to the products, and those were at most 0.5 eV lower.", "As a test of the program alone, VASP made r²SCAN+rVV10 single points on the same structures for 1099 steps of smaller fragments without spin. Its barriers differed from our DFT code's by a mean 0.004 eV (0.6% of their mean size), and by at most 0.03."], "outcome": "The top is a saddle that was converged on DFT's forces, with a negative curvature along its mode. DFT relaxations from its two sides gave the structures before and after it. Those could stop at 0.05 eV/Å, so either may be a shelf and no true minimum.", "top_above_the_reactants_eV": {"rev-vdW-DF2": 0.49, "r²SCAN+rVV10": 0.48, "optB88-vdW": 0.5, "RPBE": 0.42, "range": "0.08 eV, 17% of their mean size (0.02 eV without RPBE)"}, "reaction_energy_eV": {"rev-vdW-DF2": -0.08, "r²SCAN+rVV10": -0.18, "optB88-vdW": -0.08, "RPBE": -0.1, "range": "0.10 eV, 91% of their mean size (0.10 eV without RPBE)", "signs": "agree"}, "rates": {"about": "By transition-state theory, at kT/h over the highest in free energy of the top and the two sides, with no tunnelling, diffusion or count of equivalent paths. Where two fragments meet, a constant is per site, and is to be multiplied by both coverages. The adsorbate's atoms vibrate harmonically on a rigid slab, with imaginary modes and those under 50 cm⁻¹ raised to that, which understates the entropy of what is loosely bound.", "°C": [200, 300, 400], "forward": {"rev-vdW-DF2_zero_point_change_to_the_top_eV": -0.01, "rev-vdW-DF2_prefactor_over_the_top_at_300_°C_per_s": "4.5e+12", "log10_rate_constant_per_s": {"rev-vdW-DF2": [7.5, 8.4, 9.0], "r²SCAN+rVV10": [7.6, 8.5, 9.1], "optB88-vdW": [7.4, 8.3, 9.0], "RPBE": [8.3, 9.0, 9.6], "range": [0.9, 0.7, 0.6], "range_without_RPBE": [0.2, 0.2, 0.1]}}, "backward": {"rev-vdW-DF2_zero_point_change_to_the_top_eV": -0.02, "rev-vdW-DF2_prefactor_over_the_top_at_300_°C_per_s": "7.2e+12", "log10_rate_constant_per_s": {"rev-vdW-DF2": [6.9, 8.0, 8.7], "r²SCAN+rVV10": [6.0, 7.3, 8.1], "optB88-vdW": [6.9, 7.9, 8.7], "RPBE": [7.6, 8.5, 9.2], "range": [1.6, 1.2, 1.1], "range_without_RPBE": [0.9, 0.7, 0.6]}}}, "in_rev-vdW-DF2": {"apart": {"MoOI*": "Mo to 3 Mo and 3 Si; I to 2 Mo; O to 2 Mo", "MoI*": "Mo to 3 Mo and 3 Si; I to 2 Mo", "O*": "O to 2 Mo and 1 Si"}, "along_the_path": {"before": {"eV_against_the_top_on_the_structures_mesh": -0.46, "parting_Mo1–O3_Å": 2.15, "bonded": "Mo to 3 Mo and 3 Si; I to 2 Mo; O to 2 Mo"}, "top": {"eV_against_the_top_on_the_structures_mesh": 0.0, "parting_Mo1–O3_Å": 3.49, "bonded": "Mo to 3 Mo and 3 Si; I to 2 Mo; O to 2 Mo"}, "after": {"eV_against_the_top_on_the_structures_mesh": -0.49, "parting_Mo1–O3_Å": 4.05, "bonded": "Mo to 3 Mo and 3 Si; I to 2 Mo; O to 2 Mo and 1 Si"}}, "at_the_top": {"bonds_to_the_slab_Å": {"Mo1–Si(s)": [2.38, 2.41, 2.45], "Mo1–Mo(s)": [2.87, 2.92, 2.98], "I2–Mo(s)": [2.81, 2.94], "O3–Mo(s)": [1.95, 1.98]}, "own_bonds_Å": {"Mo1–I2": 2.82}, "bader_charge_e": -1.16, "bader_charges_e": {"Mo1": 0.19, "I2": -0.34, "O3": -1.01}, "work_function_eV": {"clean": 4.92, "with_it": 4.48}, "d_band_centre_of_the_bonded_atoms_when_clean_eV": -0.34, "largest_move_of_a_slab_atom_Å": 0.25, "wavenumbers_cm-1": "101i 62 76 111 164 196 216 385 547", "structure_Å": "Mo1 0.00 0.00 0.71; I2 0.66 -2.59 1.63; O3 -3.34 0.97 0.37; Mo(s) 0.62 0.70 -2.00; Si(s) -1.14 -1.10 -1.07; Mo(s) -1.94 1.58 -0.90; Mo(s) 1.63 -1.82 -0.89; Si(s) 2.23 0.68 0.10; Si(s) 0.39 2.34 0.11; Mo(s) -0.21 -3.75 -0.92; Mo(s) -3.82 -0.40 -0.93"}}, "run_times": ["a search for a fragment's poses with the learned potential PET-MAD (57 atoms): 397 s on 16 vCPUs (Intel Xeon).", "a search for a step's saddles with the learned potential PET-MAD (57 atoms): 498 s on 16 vCPUs (Intel Xeon).", "rev-vdW-DF2 search for a saddle and its ends in our DFT code, with the learned potential PET-MAD choosing the steps (57 atoms): 443 s on 16 vCPUs (AMD EPYC).", "rev-vdW-DF2 relaxation of a slab in our DFT code (54 atoms): 20 s on 16 vCPUs (AMD EPYC).", "rev-vdW-DF2 single point on a slab in our DFT code, with a search for lower electronic states, 3 runs (54 to 57 atoms): 14 to 142 s each on 16 vCPUs (AMD EPYC, Intel Xeon).", "r²SCAN+rVV10 single point on a slab in our DFT code, with a search for lower electronic states, 2 runs (54 to 57 atoms): 80 to 105 s each on 16 vCPUs (AMD EPYC, Intel Xeon).", "optB88-vdW single point on a slab in our DFT code, with a search for lower electronic states, 2 runs (54 to 57 atoms): 19 to 60 s each on 16 vCPUs (AMD EPYC, Intel Xeon).", "RPBE single point on a slab in our DFT code, with a search for lower electronic states, 2 runs (54 to 57 atoms): 16 to 35 s each on 16 vCPUs (AMD EPYC, Intel Xeon).", "searches for saddles and their ends with a learned potential, and not DFT (57 atoms): 28 s on one shared H100.", "rev-vdW-DF2 force constants of an adsorbate by finite differences in our DFT code (57 atoms): 162 s on 16 vCPUs (AMD EPYC)."]}